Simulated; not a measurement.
{"formula": "HfN", "space_group": "Fm-3m", "property": "relaxed structure and ground state", "method": {"name": "r²SCAN", "program": "ABINIT 10.8.3", "in_general": "The crystal is relaxed with density functional theory in ABINIT, a plane-wave PAW code, using r²SCAN, a meta-GGA functional, with spin. DFT starts from a learned potential's guess (PET-MAD or PET-OMat) where that lies near the starting structure, and from the starting structure too where the guess goes far. A few collinear magnetic orders are tried wherever a moment survives, and the relaxation keeps the starting symmetry unless such an order lowers it. All this is at 0 K, for perfectly ordered crystals, without zero-point energy, spin–orbit coupling, a Hubbard U or long-range dispersion forces. ABINIT's PAW files are the JTH set, which was made with PBE.", "caveats": ["With this program's PAW files, the formation energies of some oxides, nitrides and fluorides lay 0.04 to 0.07 eV per atom from another program's in tests."]}, "values": {"volume_Å3_per_atom": 11.53, "density_g_per_cm3": 13.86, "formation_energy_eV_per_atom": -1.921, "band_gap_eV": 0.0, "magnetic_order": "none"}, "structure": {"cell": {"a": 4.519}, "sites": [["Hf", "4a", 0, 0, 0], ["N", "4b", 0.5, 0.5, 0.5]], "relaxed_in": "r²SCAN", "starting_structure": "a measured one from the Crystallography Open Database", "before_relaxation": {"space_group": "Fm-3m", "cell": {"a": 4.518}, "sites": [["Hf", "4a", 0, 0, 0], ["N", "4b", 0.5, 0.5, 0.5]]}}, "measured": ["Measured at an unlisted temperature: a = 4.518 Å (Rudy, Metallurgical Transactions 1, 1249, 1970; COD 1539063). The relaxed volume is 0.1% larger."], "notes_on_the_results": {"notes": ["Relaxed HfN: space group Fm-3m, 2 atoms in the primitive cell, 11.53 Å³ per atom, 13.86 g/cm³", "Neighbours: Hf has 6 N at 2.26 Å and 12 Hf at 3.20 Å [HfN₆ octahedron]. N has 6 Hf at 2.26 Å.", "Formation energy: −1.921 eV per atom, from hcp Hf (space group P6_3/mmc) and N₂ molecules.", "Magnetism: no moments. No lower state came from starting with parallel spins.", "Band gap (r²SCAN): none, so it is a metal. The density of states at the Fermi level, averaged over about 0.1 eV, is 0.30 per eV per atom."]}, "run_times": {"this_calculation": ["ABINIT, r²SCAN single point, 3 runs (2 atoms, light settings): from 17 s (12×12×12 k-mesh) to 25 s (12×12×12 k-mesh, spin-polarised) on 16 vCPUs (Intel Xeon), summing to 62 s.", "The learned potential PET-OMat, finite-difference Hessian to precondition DFT's relaxation, 2 runs (2 atoms): 7 to 9 s each on 4 vCPUs (AMD EPYC).", "ABINIT, r²SCAN relaxation, 2 runs (2 atoms, 2 steps): 43 s (17×17×17 k-mesh) and 46 s (2,000 k-points) on 16 vCPUs (AMD EPYC).", "ABINIT, r²SCAN single point with band energies (2 atoms, 12×12×12 k-mesh, bands at 177 k-points): 23 s on 16 vCPUs (Intel Xeon).", "Together these used 47 vCPU-minutes."]}}